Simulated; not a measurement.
{"formula": "NpRh2Ge2", "space_group": "I4/mmm", "property": "a calculation that gave no result", "of": {"calculation": "a slab", "settings": {"faces": 3, "most_electrons": 2100, "hybrid_electrons": 1200, "states": true, "thickness": 12, "hybrid": false}, "face": "(0 0 1)", "cut": "2 of 2"}, "method": {"name": "a slab, for the crystal as relaxed in r²SCAN", "program": "dft"}, "notes": ["The remaining notes are on the crystal's structure and ground state.", "A partly filled 5f shell has several states in r²SCAN, and a calculation can end in one that is up to 0.1 eV per atom above the lowest, with another gap and another ranking of the magnetic orders. In our tests, r²SCAN's volumes for metals with moments on uranium, plutonium or americium ran from 6% too small to 15% too large.", "The ground state's moments on neptunium are the spins alone, without the orbital moments that spin–orbit coupling brings. The real moments on neptunium, and their order, may be quite different, and in many such metals they vanish.", "DFT can miss strong correlation in the 5f bands of neptunium, so the real states at the Fermi level may be quite different.", "r²SCAN can give a metal moments that are too large, or that the real one lacks, and can choose the wrong order."], "caution": "The crystal's structure or ground state is in some doubt; see the notes after the results.", "structure": {"cell": {"a": 4.133, "c": 10.483}, "sites": [["Np", "2a", 0, 0, 0], ["Rh", "4d", 0, 0.5, 0.25], ["Ge", "4e", 0, 0, 0.3762]], "relaxed_in": "r²SCAN", "starting_structure": "a calculated one from the Materials Project"}, "ground_state": {"method": "r²SCAN", "program": "dft", "energy_above_hull_meV_per_atom": 0, "magnetic_order": "ferromagnetic", "kind_of_order_is_decided_in_this_method": false}, "notes_on_the_results": {"notes": ["The slab of (0 0 1) gave no values. A run needed more time or memory than it was given.", "The remaining notes are on the crystal's structure and ground state.", "The magnetic order is undecided, since an order that lay near or below parallel spins in rougher runs has no final run on this structure."]}, "run_times": {"this_calculation": ["The learned potential PET-OMat, first guess at the structure, which DFT may not use (10 atoms): 10 s on 4 vCPUs (AMD EPYC).", "The learned potential PET-OMat, screening and relaxations of candidate slabs, 3 runs (at most 96 atoms): from 51 s (1 face) to 3.3 min (12 faces) on 16 vCPUs (AMD EPYC), summing to 5.4 min.", "r²SCAN relaxation in a fixed cell, with its SCF unconverged, 5 runs (spin-polarised, cell with vacuum): from 8.3 min (20 atoms, 45 k-points) to 1.8 h (40 atoms, 36 k-points, 3 steps) on 16 vCPUs (AMD EPYC), summing to 3.9 h.", "r²SCAN relaxation in a fixed cell, 3 runs (spin-polarised, cell with vacuum): from 18 min (20 atoms, 45 k-points, 4 steps) to 2.7 h (40 atoms, 27 k-points, 5 steps) on 32 vCPUs (AMD EPYC), summing to 3.9 h.", "r²SCAN relaxation in a fixed cell (20 atoms, 81 k-points, spin-polarised, cell with vacuum, 7 steps): 27 min on 16 vCPUs (AMD EPYC).", "r²SCAN single point, 2 runs (spin-polarised, cell with vacuum): 7.4 min (20 atoms, 98 k-points) and 68 min (40 atoms, 56 k-points) on 16 vCPUs (AMD EPYC).", "r²SCAN single point, 5 runs (spin-polarised): from 29 min (10 atoms, 1,274 k-points) to 77 min (20 atoms, 196 k-points, cell with vacuum) on 32 vCPUs (Intel Xeon), summing to 4.4 h.", "r²SCAN single point, with its SCF unconverged, 5 runs (spin-polarised): from 15 min (10 atoms, 1,764 k-points) to 27 min (20 atoms, 196 k-points, cell with vacuum) on 16 vCPUs (AMD EPYC), summing to 91 min.", "r²SCAN single point, with its SCF unconverged, 2 runs (20 atoms, 728 k-points, spin-polarised): 23 to 51 min each on 32 vCPUs (AMD EPYC).", "r²SCAN single point, out of memory (20 atoms, 728 k-points, spin-polarised): 5 s on 32 vCPUs (AMD EPYC).", "r²SCAN relaxation in a fixed cell, out of memory (40 atoms, 36 k-points, spin-polarised, cell with vacuum): 5 s on 32 vCPUs (AMD EPYC).", "Together these used 422 vCPU-hours."]}}